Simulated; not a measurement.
{"formula": "Pm3SmO6", "space_group": "R-3", "property": "barrier to an ion's migration", "of": {"ion": "O", "charge": -2, "mechanism": "vacancy", "path": "the easiest that leads in all three directions"}, "method": {"name": "r²SCAN in a supercell, on paths from nudged elastic bands in the learned potential PET-OMat", "program": "Our DFT code, with UPET 0.3.1 and ASE 3.30 for the paths", "known_error": "For doubly charged ions in crystals without moments we have compared only four barriers with measurements, which plain r²SCAN missed by 0.1 to 0.3 eV, three of them too low."}, "notes": ["The barrier is the least energy, above the lowest form of one isolated vacancy, at which the hops that were found join into one network in three directions. The energy to make the vacancy, its binding to other defects, and zero-point motion are left out.", "The supercell has 60 atoms and repeats every 10.0 Å, with the crystal's lattice held. The vacancy is made by removing O²⁻, against a uniform background charge, so no polaron goes with it.", "The potential's own figures come from structures that the learned potential PET-OMat relaxed and DFT didn't. The potential was trained on PBE, and has no notion of charge.", "The limiting hop is that of DFT's path, and needn't be the one that sets the potential's own barrier.", "Within one search, any second potential only recalculates the energies, with no atom moved, and its figures aren't given here.", "An element's sites are numbered in the order in which the structure lists them.", "The search follows a limited number of forms and hops, and can miss a lower path.", "Fixed settings of the search for hops, unless a run says otherwise: BFGS relaxes the defect's forms to 0.015 eV/Å or for 150 steps, whichever comes first. Each hop is first relaxed halfway along, in up to 5 of the roomiest ways past the atoms in between. Only hops that may bear on a barrier, and a few more, get a band, by one of those ways. Another way gets one only if its middle lies below that band's top, so a lower way can be missed. A band starts with 5 to 9 images between its ends, and has springs of 1 eV/Å² and the improved tangent. FIRE moves it to 0.3 eV/Å or for 25 steps, and then, with its top image climbing and looser limits for the others, to 0.04 eV/Å or for 80 steps. A band that passes a resting place is split there. A top image that hasn't settled is then moved on its own, by BFGS. A hop is given up if its ends relax to other places, if over 0.12 eV/Å is left on its top image, or if an atom jumps over 2.2 Å between images. In a larger cell BFGS relaxes each form and saddle to 0.01 eV/Å or for 110 steps, with a saddle kept from moving along its unstable mode, or along its band if none is found. It counts as lost there if its fastest atom's distance to one of its 4 nearest neighbours changes by over 0.3 Å. Any band still running 120 minutes into the search is stopped, and so is any relaxation at 180 minutes.", "Fixed settings of the denser bands in PET-OMat: up to 12 hops that still have no saddle, and may decide the easiest path or the barrier that was asked for, get such bands from two starts, and keep the lower. Those have 7 to 35 images between their ends, whatever number the run has set, and springs of 5 eV/Å². FIRE moves them whole for up to 250 steps, and only then do their top images climb, by BFGS. They are given up 220 minutes into the search, and in this potential the search's other two limits on time are 180 minutes longer than usual.", "Fixed settings of DFT's correction of a hop: it takes up to 10 quasi-Newton steps, which start from the potential's force constants and move no atom over 0.2 Å. They end once the next is predicted to change the energy by under 0.02 eV, or 0.06 after the last that is allowed, and that change is added. A saddle whose first forces reach 0.15 eV/Å (rms) is also tested by a step off it, if any step is left.", "The remaining notes are on the crystal's structure and ground state.", "Pm and Sm are calculated as trivalent, with their 4f electrons held in the core, so those moments and levels are left out. Their PAW files are pslibrary's, regenerated with an added f projector that was set by agreement with VASP.", "Sm's empty 4f level may really lie below the conduction band, and narrow the gap.", "The gap in r²SCAN is usually too narrow, unless a real 4f level lies inside it."], "caution": "Some of these results are doubtful; see the notes after them.", "structure": {"cell": {"a": 9.952, "c": 11.689}, "sites": [["Pm", "18f", 0.0379, 0.2653, 0.2104], ["Sm", "3a", 0, 0, 0], ["Sm", "3b", 0, 0, 0.5], ["O", "18f", 0.0266, 0.2189, 0.4043], ["O", "18f", 0.028, 0.1868, 0.8699]], "relaxed_in": "r²SCAN", "starting_structure": "a calculated one from the Alexandria database"}, "values": {"barrier_in_all_three_directions_eV": 1.04, "hops_calculated_in_DFT": [{"between": "O2 and O2", "length_Å": 3.5, "saddle_above_the_lowest_form_eV": 0.68}, {"between": "O2 and O1", "length_Å": 2.94, "saddle_above_the_lowest_form_eV": 0.88}, {"between": "O1 and O1", "length_Å": 3.04, "saddle_above_the_lowest_form_eV": 1.04}, {"between": "O2 and O1", "length_Å": 3.46, "direction": "along ⟨2 −1 2⟩", "saddle_above_the_lowest_form_eV": 1.15}, {"between": "O2 and O1", "length_Å": 3.62, "saddle_above_the_lowest_form_eV": 1.17}, {"between": "O1 and O1", "length_Å": 3.06, "saddle_above_the_lowest_form_eV": 1.17}, {"between": "O2 and O1", "length_Å": 3.71, "saddle_above_the_lowest_form_eV": 1.81}, {"between": "O2 and O1", "length_Å": 3.76, "saddle_above_the_lowest_form_eV": 1.86}], "energy_above_the_lowest_form_eV": {"O2": 0.0, "O1": 0.19}, "neighbours_of_the_moving_ion": {"at_the_limiting_saddle": "1 Sm at 2.20 Å and 2 Pm at 2.21 to 2.45 Å", "nearest_other_atom_there": "O at 2.71 Å", "nearest_Sm_there_had_they_not_moved": "1.98 Å", "nearest_Sm_when_it_is_on_its_lattice_site": "1 at 2.34 Å"}, "by_the_learned_potential_alone": {"barrier_in_all_three_directions_without_size_correction_eV": null, "energies_along_the_limiting_hop_without_size_correction_eV": [0.13, 0.49, 1.14, 1.56, 1.27, 0.61, 0.14], "limiting_hop_bows_by_Å": 0.5}}, "ground_state": {"method": "r²SCAN", "program": "our DFT code", "energy_above_hull_meV_per_atom": 19, "magnetic_order_without_4f_moments": "none"}, "notes_on_the_results": {"notes": ["As the potential relaxes it in this supercell, without DFT, the vacancy is lowest at O2. It is 0.14 eV higher at O1.", "The barrier isn't corrected for the strain between the defect and its periodic copies, which is often worth 0.1 eV. The potential's correction, from a cell of 180 atoms (15.3 Å), wasn't applied, since the potential misses r²SCAN's energy for a form or saddle here by over 0.2 eV. With the larger cell's energies, the potential's own barrier would go from 1.44 to 0.98 eV. No elastic band was run there, and its forms and saddles were only relaxed again, so one of them may have turned into another.", "On the potential's vacancy and saddle, r²SCAN found forces of 0.49 eV/Å (rms). Relaxing them in r²SCAN moved atoms by up to 0.16 Å. That took 2 steps for the vacancy and 5 steps for the saddle.", "Of 13 candidate hops, the potential has a finished band for 10. With no correction for the cell's size, it has the limiting hop's top at 1.56 eV. The lowest hops that this calculation left to the potential are one from O1 to O1, of 3.57 Å in the ab plane, with its top at 1.31 eV; one from O2 to O2, of 3.01 Å along ⟨1 −2 0⟩, at 1.43 eV. Those with no finished band include one from O2 to O1, of 3.94 Å, whose roughly relaxed middle lies at 2.06 eV.", "The easiest path, which crosses the crystal in the ab plane, takes 0.95 eV, by a calculation that rests partly on structures which only the potential relaxed.", "The potential's own barrier has no value, since the top of a hop that may decide the barrier changes from 1.44 to 0.88 eV between supercells of 60 and 180 atoms. Taken as they stand, its energies give 1.44 eV in this supercell.", "The remaining notes are on the crystal's structure and ground state.", "Another structure of this formula, one built by analogy in space group P1, lies 19 meV per atom below the crystal."]}, "run_times": {"this_property": ["The learned potential PET-OMat, relaxations and nudged elastic bands for a vacancy's hops, then single points of the smaller cell in MACE-MPA-0 (59 atoms, at least 10 paths, minima and saddles relaxed again with 179 atoms): 2.5 min on 16 vCPUs (Intel Xeon).", "The learned potential PET-OMat, finite-difference Hessian to precondition DFT's steps, 10 runs (59 atoms): 27 to 43 s each on 4 vCPUs, summing to 5.6 min.", "Our DFT code, r²SCAN single point, 52 runs (59 atoms, 1 k-point, charged cell): 22 to 58 s each on 4 vCPUs (Intel Xeon), summing to 26 min.", "Together these used 2.8 vCPU-hours."]}}